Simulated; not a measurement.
{"material": "NiP on AlGaN₂(10-10)", "family": "contacts to nitride semiconductors", "design": {"semiconductor": "AlGaN2", "face": "(10-10)", "contact": "NiP"}, "name": "NiP on AlGaN₂(10-10)", "semiconductor": "AlGaN2", "semiconductor_face": "(10-10)", "contact": "NiP", "contact_structure": "relaxed from COD 1537574", "contact_space_group": "Pbca", "spin": "none, so any magnetic order is left out", "terminating_element": null, "segregated_element": null, "method": "Periodic cells of alternating semiconductor and contact, each with two interfaces and its own orientation of the contact, which takes the strain. The learned potential PET-MAD chose each cell's endings and arrangement. Our DFT code then relaxed all but the semiconductor's middle in r²SCAN (PAW, 480 eV). A barrier joins r²SCAN's Fermi level to the bulk's HSE06 band edges through the electrostatic potential in that middle, with spin–orbit coupling in the valence edge. It is the named face's, and the interface energy is the mean of that face's and the opposite one's. The interface energy is against the bulk semiconductor and the strained contact, whose strain energy is the learned potential's, at the chemical potentials given, which are in the middle of any range that is left free, and against the pure element for any added atoms. That with no reservoir has each cell at the potentials that favour it least, of those that the two crystals allow with the difference between the two mixed elements held as given. A relaxation has settled once its forces are under 0.12 eV/Å and the next step promises under 0.03 eV, or once they are under 0.35 eV/Å and two steps have gained under 0.03 eV.", "check_against_measurements": {"summary": "This method failed its comparison with measurements on such contacts. Against published electron barriers of 13 contacts on GaN and AlN, it was 1.16 eV off (root mean square), though studies of n-type and p-type layers differ by more than that among themselves. Within one study, the difference between two contacts was 1.00 eV off, which is worse than the 0.42 eV of predicting none. AlGaN₂, BN, most compounds and interface energies are unchecked. That comparison came before the search was made to favour stoichiometric faces, and a rerun of most of its cases was still worse than predicting none. The calculated gaps of GaN and AlN are 3.15 and 5.61 eV, against a measured 3.43 (Liu et al., MRS Proceedings) and 6.02 (Physical Review B 82, 075208, 2010). So these values are this method's, and aren't known to be a real contact's.", "properties": {}}, "notes": ["this face is nonpolar, but the ordered crystal's two sides differ, so the barrier is one side's, and is rough, as the potential's slope in the semiconductor's middle is followed in a straight line to the face", "every interface is clean and at 0 K; the search lets the outer 3 to 4 Å of each crystal mix, which for a reactive metal can take up most or all of the contact, as that may be only 11 Å thick", "the search is short and can miss the lowest arrangement, and the barriers have no image lowering or band bending", "the k-mesh is shifted to leave out the zone's centre, so states at a band's very edge aren't sampled; a negative barrier means that the Fermi level lies in the band, and its size is rough", "VASP supplied the band edges' small steps from the k-mesh to the true extrema, and the spin–orbit shift", "the two mixed elements' chemical potentials differ as the energies of formation of AlN and GaN do, or as nearly as the contact allows", "in choosing the cells, any more or less N than a stoichiometric face has was priced at whichever end of the semiconductor's range of chemical potentials favours it least", "AlGaN₂ is an ordered crystal, which stands for the alloy with equal parts"], "electron_barrier_eV": 1.9, "hole_barrier_eV": 2.28, "hse06_band_gap_eV": 4.18, "interface_energy_J_per_m2": 1.71, "interface_energy_with_no_reservoir_J_per_m2": 2.02, "values_are": "means over the cells", "cells_without_a_result": 0, "barrier_standard_error_eV": 0.19, "barrier_standard_error_is": "from the 0.27 eV by which such a contact's cells usually scatter", "chemical_potentials_against_the_elements_eV": {"Al": -2.6, "Ga": -0.65, "N": -0.65, "Ni": -0.47, "P": -0.47}, "cells": [{"contact_face": "(010)", "contact_strains_percent": [5.1, 4.9], "area_angstrom2": 32.1, "formula": "Al18Ga18N36Ni18P14", "electron_barrier_eV": 1.79, "hole_barrier_eV": 2.4, "interface_energy_J_per_m2": 1.48, "rough_electron_barrier_at_the_opposite_face_eV": 1.58, "k_mesh": [6, 4, 1], "largest_force_eV_per_angstrom": 0.063, "relaxation_settled": true, "thickest_mixed_layer_angstrom": 0.0, "contact_atoms": 32, "contact_atoms_over_3.6_angstrom_from_the_semiconductors": 20, "structure_from_the_learned_potential": {"lattice_angstrom": [[0.0, 5.098, 0.0], [-6.291, 0.0, 0.0], [-2.559, -0.252, 37.311]], "species": ["P", "P", "Ni", "Ni", "P", "Ni", "Ni", "P", "N", "N", "Al", "Al", "Ga", "N", "N", "Ga", "N", "Al", "N", "Al", "N", "N", "Ga", "Ga", "Al", "N", "Al", "N", "Ga", "N", "Ga", "N", "Al", "N", "Al", "N", "Ga", "N", "Ga", "N", "Al", "N", "Al", "N", "Ga", "N", "Ga", "N", "Al", "N", "Al", "N", "Ga", "N", "Ga", "N", "Al", "N", "Al", "N", "Ga", "N", "Ga", "N", "Al", "Al", "N", "N", "N", "Ga", "N", "Ga", "Al", "N", "Al", "N", "N", "N", "Ga", "Ga", "P", "Ni", "Ni", "P", "Ni", "Ni", "Ni", "P", "Ni", "P", "P", "P", "Ni", "Ni", "Ni", "Ni", "P", "P", "P", "P", "Ni", "Ni", "Ni", "Ni"], "cartesian_positions_angstrom": [[-6.264, 0.406, -15.474], [-2.465, 2.972, -15.404], [-1.378, 4.44, -14.053], [-1.096, 1.869, -14.036], [-3.112, 0.712, -13.581], [-5.309, 0.284, -13.524], [-3.599, 2.932, -13.353], [-5.918, 3.215, -13.056], [-3.183, 3.212, -11.394], [-6.249, 3.227, -11.337], [-3.178, 5.065, -11.291], [-6.279, 5.14, -11.278], [-1.615, 2.542, -10.528], [-1.578, 0.584, -10.458], [-4.722, 0.598, -10.385], [-4.67, 2.54, -10.403], [-1.571, 3.205, -8.688], [-1.574, 5.1, -8.614], [-4.719, 3.212, -8.611], [-4.719, 5.098, -8.571], [-3.138, 0.583, -7.716], [-0.01, 0.581, -7.715], [-0.013, 2.546, -7.724], [-3.131, 2.55, -7.718], [-6.294, 0.008, -5.89], [-6.295, 3.211, -5.914], [-3.142, 0.009, -5.89], [-3.142, 3.212, -5.912], [-1.573, 2.55, -4.994], [-1.573, 0.584, -4.994], [-4.718, 2.55, -4.994], [-4.718, 0.584, -4.994], [-4.718, 0.012, -3.178], [-4.718, 3.217, -3.178], [-1.573, 0.012, -3.178], [-1.573, 3.217, -3.178], [-6.291, 2.55, -2.27], [-6.291, 0.584, -2.27], [-3.145, 2.55, -2.27], [-3.145, 0.584, -2.27], [-3.145, 0.012, -0.454], [-3.145, 3.217, -0.454], [-6.291, 0.012, -0.454], [-6.291, 3.217, -0.454], [-4.718, 2.55, 0.454], [-4.718, 0.584, 0.454], [-1.573, 2.55, 0.454], [-1.573, 0.584, 0.454], [-1.573, 0.012, 2.27], [-1.573, 3.217, 2.27], [-4.718, 0.012, 2.27], [-4.718, 3.217, 2.27], [-3.145, 2.55, 3.178], [-3.145, 0.584, 3.178], [-6.291, 2.55, 3.178], [-6.291, 0.584, 3.178], [-6.291, 0.012, 4.994], [-6.291, 3.217, 4.994], [-3.145, 0.012, 4.994], [-3.145, 3.217, 4.994], [-1.575, 2.552, 5.895], [-1.577, 0.588, 5.906], [-4.715, 2.551, 5.895], [-4.716, 0.587, 5.905], [-1.582, 5.111, 7.708], [-4.71, 5.109, 7.708], [-4.707, 3.215, 7.725], [-1.58, 3.216, 7.727], [-6.29, 0.589, 8.591], [-6.287, 2.545, 8.594], [-3.151, 0.584, 8.651], [-3.143, 2.547, 8.634], [-0.039, 5.112, 10.379], [-6.283, 3.235, 10.415], [-3.112, 5.112, 10.475], [-3.128, 3.224, 10.489], [-4.75, 0.602, 11.285], [-1.549, 0.621, 11.284], [-1.532, 2.529, 11.347], [-4.713, 2.631, 11.354], [-5.108, 0.578, 13.01], [-1.14, 0.341, 13.218], [-5.712, 2.65, 13.513], [-1.624, 3.257, 13.674], [-3.706, 4.316, 14.07], [-3.339, 1.78, 14.095], [-0.088, 4.468, 15.194], [-2.233, 0.29, 15.322], [-0.892, 1.99, 15.406], [-4.782, 2.932, 15.459], [-5.618, 0.173, 17.102], [-1.853, 2.728, 17.217], [-3.346, 4.459, 17.07], [-4.088, 1.908, 17.276], [-0.18, 1.756, 18.448], [-0.951, 4.31, 18.56], [-4.996, 3.536, 18.571], [-2.465, 0.942, 18.593], [-5.644, 0.896, 20.354], [-1.845, 3.454, 20.446], [-3.356, 1.711, 20.548], [-4.165, 4.251, 20.533], [-0.171, 4.459, 21.81], [-0.941, 1.832, 21.749]]}, "structure_relaxed_in_r2scan": {"lattice_angstrom": [[0.0, 5.098, 0.0], [-6.291, 0.0, 0.0], [-2.562, -0.237, 37.325]], "species": ["P", "P", "Ni", "Ni", "P", "Ni", "Ni", "P", "N", "N", "Al", "Al", "Ga", "N", "N", "Ga", "N", "Al", "N", "Al", "N", "N", "Ga", "Ga", "Al", "N", "Al", "N", "Ga", "N", "Ga", "N", "Al", "N", "Al", "N", "Ga", "N", "Ga", "N", "Al", "N", "Al", "N", "Ga", "N", "Ga", "N", "Al", "N", "Al", "N", "Ga", "N", "Ga", "N", "Al", "N", "Al", "N", "Ga", "N", "Ga", "N", "Al", "Al", "N", "N", "N", "Ga", "N", "Ga", "Al", "N", "Al", "N", "N", "N", "Ga", "Ga", "P", "Ni", "Ni", "P", "Ni", "Ni", "Ni", "P", "Ni", "P", "P", "P", "Ni", "Ni", "Ni", "Ni", "P", "P", "P", "P", "Ni", "Ni", "Ni", "Ni"], "cartesian_positions_angstrom": [[-6.27, 0.371, -15.49], [-2.473, 2.935, -15.419], [-1.393, 4.425, -14.077], [-1.103, 1.864, -14.052], [-3.116, 0.707, -13.547], [-5.32, 0.266, -13.534], [-3.648, 2.95, -13.36], [-5.936, 3.229, -13.08], [-3.192, 3.228, -11.378], [-6.257, 3.244, -11.34], [-3.169, 5.082, -11.296], [-6.266, 5.164, -11.303], [-1.62, 2.553, -10.546], [-1.566, 0.6, -10.445], [-4.714, 0.61, -10.366], [-4.677, 2.551, -10.418], [-1.57, 3.21, -8.682], [-1.568, 5.107, -8.626], [-4.721, 3.218, -8.604], [-4.719, 5.107, -8.579], [-3.134, 0.587, -7.707], [-0.009, 0.586, -7.702], [-0.014, 2.549, -7.73], [-3.132, 2.552, -7.729], [-6.294, 0.008, -5.896], [-6.294, 3.21, -5.906], [-3.141, 0.009, -5.897], [-3.142, 3.211, -5.907], [-1.573, 2.55, -4.994], [-1.573, 0.584, -4.994], [-4.718, 2.55, -4.994], [-4.718, 0.584, -4.994], [-4.718, 0.012, -3.178], [-4.718, 3.217, -3.178], [-1.573, 0.012, -3.178], [-1.573, 3.217, -3.178], [-6.291, 2.55, -2.27], [-6.291, 0.584, -2.27], [-3.145, 2.55, -2.27], [-3.145, 0.584, -2.27], [-3.145, 0.012, -0.454], [-3.145, 3.217, -0.454], [-6.291, 0.012, -0.454], [-6.291, 3.217, -0.454], [-4.718, 2.55, 0.454], [-4.718, 0.584, 0.454], [-1.573, 2.55, 0.454], [-1.573, 0.584, 0.454], [-1.573, 0.012, 2.27], [-1.573, 3.217, 2.27], [-4.718, 0.012, 2.27], [-4.718, 3.217, 2.27], [-3.145, 2.55, 3.178], [-3.145, 0.584, 3.178], [-6.291, 2.55, 3.178], [-6.291, 0.584, 3.178], [-6.291, 0.012, 4.994], [-6.291, 3.217, 4.994], [-3.145, 0.012, 4.994], [-3.145, 3.217, 4.994], [-1.576, 2.554, 5.906], [-1.576, 0.591, 5.898], [-4.716, 2.552, 5.903], [-4.715, 0.591, 5.894], [-1.584, 5.12, 7.716], [-4.712, 5.116, 7.712], [-4.711, 3.222, 7.715], [-1.584, 3.223, 7.722], [-6.288, 0.602, 8.582], [-6.289, 2.557, 8.609], [-3.154, 0.597, 8.642], [-3.151, 2.558, 8.647], [-0.038, 5.125, 10.385], [-6.293, 3.25, 10.409], [-3.114, 5.127, 10.482], [-3.143, 3.242, 10.475], [-4.753, 0.627, 11.277], [-1.546, 0.638, 11.26], [-1.549, 2.548, 11.358], [-4.723, 2.662, 11.386], [-5.113, 0.572, 13.015], [-1.107, 0.318, 13.205], [-5.674, 2.637, 13.538], [-1.611, 3.246, 13.643], [-3.7, 4.33, 14.046], [-3.314, 1.778, 14.049], [-0.088, 4.433, 15.21], [-2.202, 0.281, 15.271], [-0.88, 1.981, 15.372], [-4.717, 2.936, 15.465], [-5.582, 0.167, 17.094], [-1.845, 2.678, 17.21], [-3.36, 4.433, 17.04], [-4.077, 1.917, 17.314], [-0.178, 1.713, 18.468], [-0.939, 4.264, 18.535], [-5.01, 3.524, 18.575], [-2.425, 0.911, 18.569], [-5.629, 0.849, 20.372], [-1.83, 3.426, 20.449], [-3.356, 1.687, 20.54], [-4.143, 4.23, 20.532], [-0.208, 4.424, 21.849], [-0.908, 1.807, 21.754]]}}, {"contact_face": "(011)", "contact_strains_percent": [5.1, 3.5], "area_angstrom2": 48.1, "formula": "Al27Ga27N54Ni26P24", "electron_barrier_eV": 2.02, "hole_barrier_eV": 2.16, "interface_energy_J_per_m2": 1.94, "rough_electron_barrier_at_the_opposite_face_eV": 1.69, "k_mesh": [6, 4, 1], "largest_force_eV_per_angstrom": 0.088, "relaxation_settled": true, "thickest_mixed_layer_angstrom": 0.0, "contact_atoms": 50, "contact_atoms_over_3.6_angstrom_from_the_semiconductors": 33, "structure_from_the_learned_potential": {"lattice_angstrom": [[0.0, 5.098, 0.0], [-9.436, 0.0, 0.0], [-2.358, -0.963, 37.993]], "species": ["P", "Ni", "Ni", "P", "Ni", "P", "Ni", "Ni", "P", "Ni", "P", "N", "Al", "N", "N", "Al", "Al", "Ga", "Ga", "N", "N", "N", "Ga", "N", "N", "Al", "Al", "Al", "N", "N", "N", "N", "Ga", "Ga", "Ga", "Al", "N", "Al", "N", "Al", "N", "Ga", "N", "Ga", "N", "Ga", "N", "Al", "N", "Al", "N", "Al", "N", "Ga", "N", "Ga", "N", "Ga", "N", "Al", "N", "Al", "N", "Al", "N", "Ga", "N", "Ga", "N", "Ga", "N", "Al", "N", "Al", "N", "Al", "N", "Ga", "N", "Ga", "N", "Ga", "N", "Al", "N", "Al", "N", "Al", "N", "Ga", "N", "Ga", "N", "Ga", "N", "Al", "Al", "Al", "N", "N", "N", "N", "Ga", "N", "Ga", "N", "Ga", "Al", "N", "Al", "N", "N", "Al", "N", "Ga", "N", "N", "Ga", "Ga", "P", "Ni", "Ni", "P", "Ni", "P", "Ni", "Ni", "P", "P", "Ni", "P", "Ni", "Ni", "P", "P", "Ni", "P", "Ni", "Ni", "P", "Ni", "P", "P", "Ni", "P", "Ni", "Ni", "P", "Ni", "P", "P", "Ni", "P", "Ni", "Ni", "P", "Ni", "P"], "cartesian_positions_angstrom": [[-4.605, 3.149, -14.904], [-7.329, 1.539, -14.964], [-6.679, 4.104, -14.509], [-8.782, 5.145, -14.352], [-3.627, 1.378, -13.862], [-1.571, 2.444, -13.855], [-1.364, 0.291, -13.694], [-3.188, 3.786, -13.34], [-5.697, 0.779, -13.374], [-9.003, 2.058, -12.996], [-6.866, 2.613, -12.93], [-3.164, 3.29, -11.39], [-0.016, 5.062, -11.376], [-9.401, 3.173, -11.397], [-6.348, 3.19, -11.38], [-3.114, 5.152, -11.302], [-6.261, 5.092, -11.228], [-1.579, 2.574, -10.532], [-4.676, 2.557, -10.498], [-1.55, 0.61, -10.437], [-7.867, 0.546, -10.433], [-4.693, 0.606, -10.395], [-7.94, 2.504, -10.367], [-1.574, 3.213, -8.674], [-4.73, 3.212, -8.669], [-1.568, 5.106, -8.616], [-7.869, 5.085, -8.585], [-4.704, 5.104, -8.584], [-7.864, 3.199, -8.6], [-6.29, 0.576, -7.716], [-0.002, 0.581, -7.716], [-3.135, 0.587, -7.714], [-3.141, 2.555, -7.739], [-0.026, 2.545, -7.712], [-6.278, 2.538, -7.712], [-6.29, 0.006, -5.888], [-6.288, 3.21, -5.908], [-3.142, 0.01, -5.893], [-3.147, 3.211, -5.92], [-9.437, 0.008, -5.89], [-9.44, 3.211, -5.908], [-7.864, 2.55, -4.994], [-7.864, 0.584, -4.994], [-4.718, 2.55, -4.994], [-4.718, 0.584, -4.994], [-1.573, 2.55, -4.994], [-1.573, 0.584, -4.994], [-4.718, 0.012, -3.178], [-4.718, 3.217, -3.178], [-1.573, 0.012, -3.178], [-1.573, 3.217, -3.178], [-7.864, 0.012, -3.178], [-7.864, 3.217, -3.178], [-6.291, 2.55, -2.27], [-6.291, 0.584, -2.27], [-3.145, 2.55, -2.27], [-3.145, 0.584, -2.27], [-9.436, 2.55, -2.27], [-9.436, 0.584, -2.27], [-3.145, 0.012, -0.454], [-3.145, 3.217, -0.454], [-9.436, 0.012, -0.454], [-9.436, 3.217, -0.454], [-6.291, 0.012, -0.454], [-6.291, 3.217, -0.454], [-4.718, 2.55, 0.454], [-4.718, 0.584, 0.454], [-1.573, 2.55, 0.454], [-1.573, 0.584, 0.454], [-7.864, 2.55, 0.454], [-7.864, 0.584, 0.454], [-1.573, 0.012, 2.27], [-1.573, 3.217, 2.27], [-7.864, 0.012, 2.27], [-7.864, 3.217, 2.27], [-4.718, 0.012, 2.27], [-4.718, 3.217, 2.27], [-3.145, 2.55, 3.178], [-3.145, 0.584, 3.178], [-9.436, 2.55, 3.178], [-9.436, 0.584, 3.178], [-6.291, 2.55, 3.178], [-6.291, 0.584, 3.178], [-9.436, 0.012, 4.994], [-9.436, 3.217, 4.994], [-6.291, 0.012, 4.994], [-6.291, 3.217, 4.994], [-3.145, 0.012, 4.994], [-3.145, 3.217, 4.994], [-1.571, 2.551, 5.896], [-1.57, 0.587, 5.908], [-7.868, 2.551, 5.891], [-7.87, 0.588, 5.898], [-4.716, 2.552, 5.897], [-4.714, 0.588, 5.903], [-7.886, 5.109, 7.696], [-4.695, 5.112, 7.705], [-1.568, 5.114, 7.719], [-1.568, 3.22, 7.721], [-7.878, 3.217, 7.724], [-4.715, 3.214, 7.741], [-6.304, 0.589, 8.555], [-6.308, 2.538, 8.588], [-3.13, 0.584, 8.635], [-3.125, 2.542, 8.62], [0.002, 0.588, 8.653], [-0.01, 2.551, 8.633], [-6.259, 5.114, 10.32], [-0.04, 3.233, 10.458], [-0.062, 5.11, 10.473], [-6.346, 3.234, 10.464], [-3.118, 3.236, 10.465], [-3.1, 5.118, 10.486], [-4.727, 0.632, 11.141], [-4.692, 2.518, 11.207], [-7.836, 0.599, 11.29], [-1.566, 0.6, 11.396], [-1.595, 2.519, 11.406], [-7.961, 2.596, 11.435], [-7.339, 0.08, 12.855], [-6.104, 3.399, 12.896], [-5.223, 0.775, 13.034], [0.002, 2.291, 13.558], [-1.559, 0.594, 13.563], [-4.121, 4.093, 13.847], [-2.15, 3.096, 13.909], [-8.463, 0.605, 14.636], [-5.768, 2.22, 14.633], [-0.529, 4.141, 14.889], [-7.815, 3.093, 15.072], [-2.52, 1.45, 15.442], [-4.675, 0.487, 15.497], [-4.096, 3.04, 15.892], [-6.822, 4.856, 16.098], [-8.407, 1.533, 16.671], [-1.641, 3.276, 16.674], [-3.236, 4.82, 17.075], [-1.101, 0.746, 17.162], [-7.396, 3.299, 17.688], [-5.19, 2.316, 17.771], [-6.783, 0.74, 18.098], [-0.084, 4.097, 18.168], [-1.656, 2.314, 18.744], [-4.31, 0.526, 18.92], [-5.895, 4.065, 19.269], [-3.753, 3.079, 19.386], [-0.641, 0.552, 19.821], [-7.86, 1.501, 19.901], [0.01, 3.09, 20.158], [-2.732, 4.835, 20.381], [-4.299, 1.508, 20.972], [-6.988, 3.243, 21.1], [-8.528, 4.845, 21.331], [-6.376, 0.67, 21.491], [-3.243, 3.262, 21.997], [-1.125, 2.314, 21.921], [-2.664, 0.795, 22.399], [-5.356, 3.97, 22.674]]}, "structure_relaxed_in_r2scan": {"lattice_angstrom": [[0.0, 5.098, 0.0], [-9.436, 0.0, 0.0], [-2.347, -0.93, 38.045]], "species": ["P", "Ni", "Ni", "P", "Ni", "P", "Ni", "Ni", "P", "Ni", "P", "N", "Al", "N", "N", "Al", "Al", "Ga", "Ga", "N", "N", "N", "Ga", "N", "N", "Al", "Al", "Al", "N", "N", "N", "N", "Ga", "Ga", "Ga", "Al", "N", "Al", "N", "Al", "N", "Ga", "N", "Ga", "N", "Ga", "N", "Al", "N", "Al", "N", "Al", "N", "Ga", "N", "Ga", "N", "Ga", "N", "Al", "N", "Al", "N", "Al", "N", "Ga", "N", "Ga", "N", "Ga", "N", "Al", "N", "Al", "N", "Al", "N", "Ga", "N", "Ga", "N", "Ga", "N", "Al", "N", "Al", "N", "Al", "N", "Ga", "N", "Ga", "N", "Ga", "N", "Al", "Al", "Al", "N", "N", "N", "N", "Ga", "N", "Ga", "N", "Ga", "Al", "N", "Al", "N", "N", "Al", "N", "Ga", "N", "N", "Ga", "Ga", "P", "Ni", "Ni", "P", "Ni", "P", "Ni", "Ni", "P", "P", "Ni", "P", "Ni", "Ni", "P", "P", "Ni", "P", "Ni", "Ni", "P", "Ni", "P", "P", "Ni", "P", "Ni", "Ni", "P", "Ni", "P", "P", "Ni", "P", "Ni", "Ni", "P", "Ni", "P"], "cartesian_positions_angstrom": [[-4.552, 3.124, -14.936], [-7.289, 1.558, -14.961], [-6.61, 4.136, -14.55], [-8.744, 5.141, -14.358], [-3.597, 1.343, -13.865], [-1.548, 2.415, -13.865], [-1.339, 0.258, -13.756], [-3.16, 3.736, -13.325], [-5.672, 0.789, -13.361], [-8.998, 2.064, -12.987], [-6.837, 2.625, -12.956], [-3.165, 3.321, -11.355], [-0.019, 5.093, -11.409], [-9.397, 3.197, -11.379], [-6.353, 3.199, -11.37], [-3.12, 5.183, -11.327], [-6.275, 5.106, -11.237], [-1.575, 2.594, -10.537], [-4.685, 2.567, -10.505], [-1.554, 0.628, -10.431], [-7.875, 0.56, -10.413], [-4.7, 0.62, -10.385], [-7.935, 2.518, -10.377], [-1.572, 3.222, -8.66], [-4.732, 3.219, -8.659], [-1.571, 5.117, -8.631], [-7.874, 5.095, -8.594], [-4.704, 5.113, -8.594], [-7.862, 3.206, -8.589], [-6.291, 0.582, -7.707], [-0.005, 0.588, -7.706], [-3.137, 0.595, -7.706], [-3.142, 2.56, -7.747], [-0.025, 2.549, -7.716], [-6.279, 2.542, -7.714], [-6.29, 0.008, -5.895], [-6.288, 3.211, -5.899], [-3.142, 0.011, -5.9], [-3.147, 3.212, -5.915], [-9.439, 0.01, -5.897], [-9.439, 3.213, -5.9], [-7.864, 2.55, -4.994], [-7.864, 0.584, -4.994], [-4.718, 2.55, -4.994], [-4.718, 0.584, -4.994], [-1.573, 2.55, -4.994], [-1.573, 0.584, -4.994], [-4.718, 0.012, -3.178], [-4.718, 3.217, -3.178], [-1.573, 0.012, -3.178], [-1.573, 3.217, -3.178], [-7.864, 0.012, -3.178], [-7.864, 3.217, -3.178], [-6.291, 2.55, -2.27], [-6.291, 0.584, -2.27], [-3.145, 2.55, -2.27], [-3.145, 0.584, -2.27], [-9.436, 2.55, -2.27], [-9.436, 0.584, -2.27], [-3.145, 0.012, -0.454], [-3.145, 3.217, -0.454], [-9.436, 0.012, -0.454], [-9.436, 3.217, -0.454], [-6.291, 0.012, -0.454], [-6.291, 3.217, -0.454], [-4.718, 2.55, 0.454], [-4.718, 0.584, 0.454], [-1.573, 2.55, 0.454], [-1.573, 0.584, 0.454], [-7.864, 2.55, 0.454], [-7.864, 0.584, 0.454], [-1.573, 0.012, 2.27], [-1.573, 3.217, 2.27], [-7.864, 0.012, 2.27], [-7.864, 3.217, 2.27], [-4.718, 0.012, 2.27], [-4.718, 3.217, 2.27], [-3.145, 2.55, 3.178], [-3.145, 0.584, 3.178], [-9.436, 2.55, 3.178], [-9.436, 0.584, 3.178], [-6.291, 2.55, 3.178], [-6.291, 0.584, 3.178], [-9.436, 0.012, 4.994], [-9.436, 3.217, 4.994], [-6.291, 0.012, 4.994], [-6.291, 3.217, 4.994], [-3.145, 0.012, 4.994], [-3.145, 3.217, 4.994], [-1.571, 2.552, 5.91], [-1.569, 0.589, 5.9], [-7.87, 2.549, 5.899], [-7.87, 0.59, 5.886], [-4.715, 2.55, 5.902], [-4.714, 0.59, 5.889], [-7.89, 5.111, 7.699], [-4.698, 5.114, 7.706], [-1.567, 5.117, 7.726], [-1.568, 3.221, 7.724], [-7.889, 3.218, 7.712], [-4.712, 3.217, 7.721], [-6.306, 0.597, 8.536], [-6.31, 2.544, 8.582], [-3.13, 0.592, 8.616], [-3.132, 2.548, 8.635], [0.003, 0.597, 8.646], [-0.01, 2.56, 8.665], [-6.267, 5.116, 10.316], [-0.042, 3.242, 10.484], [-0.063, 5.121, 10.482], [-6.348, 3.241, 10.393], [-3.137, 3.244, 10.457], [-3.111, 5.128, 10.482], [-4.734, 0.654, 11.107], [-4.728, 2.537, 11.218], [-7.834, 0.609, 11.281], [-1.577, 0.62, 11.368], [-1.62, 2.535, 11.447], [-7.938, 2.624, 11.474], [-7.336, 0.082, 12.859], [-6.114, 3.39, 12.956], [-5.231, 0.758, 13.024], [0.002, 2.239, 13.567], [-1.593, 0.598, 13.563], [-4.127, 4.077, 13.838], [-2.168, 3.078, 13.88], [-8.476, 0.554, 14.652], [-5.772, 2.182, 14.654], [-0.524, 4.07, 14.868], [-7.826, 3.059, 15.121], [-2.526, 1.452, 15.446], [-4.676, 0.458, 15.514], [-4.102, 3.04, 15.906], [-6.836, 4.847, 16.138], [-8.376, 1.52, 16.686], [-1.596, 3.26, 16.679], [-3.206, 4.807, 17.066], [-1.072, 0.733, 17.148], [-7.384, 3.294, 17.756], [-5.161, 2.316, 17.818], [-6.768, 0.739, 18.135], [-0.078, 4.072, 18.19], [-1.642, 2.288, 18.747], [-4.241, 0.524, 18.922], [-5.851, 4.085, 19.297], [-3.749, 3.071, 19.457], [-0.607, 0.52, 19.816], [-7.845, 1.514, 19.938], [-0.008, 3.077, 20.188], [-2.706, 4.829, 20.431], [-4.259, 1.49, 20.997], [-6.958, 3.253, 21.127], [-8.533, 4.824, 21.37], [-6.352, 0.666, 21.523], [-3.239, 3.274, 22.049], [-1.113, 2.384, 22.007], [-2.648, 0.822, 22.461], [-5.334, 3.976, 22.709]]}}], "notes_on_the_results": {"notes": ["the search could add or remove atoms at the chemical potentials given, as if from a reservoir, and the interface energy includes what that gained; had the two crystals been their only source, with pure elements left over or the alloy's proportions shifted, the same cells would give 2.02 J/m², or less if those elements reacted in turn"]}, "run_times": ["structure search with the learned potential PET-MAD, 2 runs (104 to 158 atoms): 604 to 756 s each on 16 vCPUs (AMD EPYC).", "r²SCAN relaxation in our DFT code, 2 runs (104 to 158 atoms): 218 to 448 s each on 16 vCPUs (AMD EPYC, Intel Xeon).", "r²SCAN single point in our DFT code (104 atoms): 1,259 s on 16 vCPUs (Intel Xeon).", "r²SCAN single point in our DFT code (158 atoms): 210 s on 16 vCPUs (AMD EPYC)."]}